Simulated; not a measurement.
{"formula": "Pa2H2SeS", "space_group": "P-3m1", "property": "orbital make-up of the electronic states", "method": {"name": "r²SCAN, with Löwdin's projections of the states", "program": "our DFT code", "known_error": "In our tests on 61 crystals, our DFT code and VASP agreed within 0.05 eV on a centre and 1 point on a share nine times in ten, but another choice of orbitals often changes a share by 10 to 60% of itself, and typically moves a centre by 0.1 eV, or by 0.3 for an early metal's d and 0.7 for a metal's p."}, "notes": ["Our DFT code projects the states on free atoms' orbitals, made orthogonal by Löwdin's method, and our own script averages over energy, so counts and shares are approximate.", "A shell's centre is the mean energy of the middle 80% of its filled states, over all its element's atoms, and its marks are the means around their 10% and 90% points. Its count includes its share of the bonds, so a formally empty shell has one too.", "Energies are from the Fermi level, and states are counted down to −12 eV, or −17 for Pa 6d, Se 4p and S 3p. A shell may have gaps between its marks, so its centre is a mean and needn't be a level. Weight in a distant band can pull a mark far out, and the centre too.", "In reality the 5f states of Pa are much changed by spin–orbit coupling and by correlation, which are left out, so their figures are only a rough guide.", "Densities of states are of both spins, and are converged to about 5%, except beside narrow peaks and in dips. Those at the Fermi level are averaged over about 0.1 eV, so beside a steep edge they take in its tail.", "The rest of the states lies in shells that aren't named, such as most elements' outer s, or in no orbital, as between the atoms. Most metals' empty p shells aren't projected on, so their neighbours' counts and shares take in part of that weight.", "The d shell of Pa is wide enough to take in part of the neighbours' states, so its weight in the filled states and at the Fermi level can be too high.", "These states are calculated without spin–orbit coupling, which would split Se 4p.", "The remaining notes are on the crystal's structure and ground state.", "Few compounds of Pa have been made, so a missing competing phase is likelier than usual.", "A partly filled 5f shell has several states in r²SCAN, and a calculation can end in one that is up to 0.1 eV per atom above the lowest, with another gap and another ranking of the magnetic orders. In our tests, r²SCAN's volumes for metals with moments on uranium, plutonium or americium ran from 6% too small to 15% too large.", "The ground state's moments on protactinium are the spins alone, without the orbital moments that spin–orbit coupling brings. The real moments on protactinium, and their order, may be quite different, and in many such metals they vanish.", "DFT can miss strong correlation in the 5f bands of protactinium, so the real states at the Fermi level may be quite different.", "r²SCAN can give a metal moments that are too large, or that the real one lacks, and can choose the wrong order."], "caution": "The crystal's structure or ground state is in some doubt; see the notes after the results.", "structure": {"cell": {"a": 3.845, "c": 7.714}, "sites": [["Pa", "2d", "1/3", "2/3", 0.2681], ["H", "2d", "1/3", "2/3", 0.7451], ["Se", "1a", 0, 0, 0], ["S", "1b", 0, 0, 0.5]], "relaxed_in": "r²SCAN", "starting_structure": "a calculated one from the Alexandria database"}, "values": {"filled_shells": {"Pa 6d": {"electrons_per_atom": 2.5, "centre_eV": null, "lower_mark_eV": null, "upper_mark_eV": -0.8}, "Pa 5f": {"electrons_per_atom": 2.0, "centre_eV": -0.98, "lower_mark_eV": -4.5, "upper_mark_eV": -0.1}, "H 1s": {"electrons_per_atom": 1.0, "centre_eV": -5.1, "lower_mark_eV": -6.9, "upper_mark_eV": -3.7}, "Se 4p": {"electrons_per_atom": 4.3, "centre_eV": -4.4, "lower_mark_eV": -6.1, "upper_mark_eV": -3.6}, "S 3p": {"electrons_per_atom": 4.2, "centre_eV": -5.15, "lower_mark_eV": -6.6, "upper_mark_eV": -4.0}}, "states_at_the_fermi_level_per_eV_per_atom": 0.63, "mean_states_per_eV_per_atom_in_ranges_from_the_fermi_level": {"−1.5 to 0 eV": 0.44, "−0.3 to 0 eV": 1.31, "0 to 0.3 eV": 0.51, "0 to 1.5 eV": 1.53}, "shares_at_the_fermi_level_percent": {"Pa 5f": 77, "Pa 6d": 18, "Se 4p": 1, "S 3p": 1, "the rest": 3}, "states_at_the_fermi_level_per_eV_per_atom_of_its_element": {"Pa 6d": 0.34, "Pa 5f": 1.47, "H 1s": 0.005, "Se 4p": 0.052, "S 3p": 0.026}}, "ground_state": {"method": "r²SCAN", "program": "our DFT code", "energy_above_hull_meV_per_atom": 0, "magnetic_order": "antiferromagnetic", "kind_of_order_is_decided_in_this_method": false}, "notes_on_the_results": {"notes": ["Part of Pa 6d lies far down, among the s bands, which pull its lower mark down to −11.1 eV, and can pull its centre too, which comes out at −4.97 eV, so neither is given as a value.", "Within 1.5 eV of the Fermi level the density of states, per eV and atom and averaged over about 0.1 eV, is highest (3.24) at the upper end of that range. Unaveraged, it is under 0.002, as in a gap or a very light band, from about −3.37 to −1.02 eV.", "The remaining notes are on the crystal's structure and ground state.", "The magnetic order is undecided, since the lowest states are too close to rank with confidence.", "Spin–orbit coupling takes the ground state's density of states at the Fermi level from 0.63 to 0.84 per eV per atom. So large a change may come from a sharp peak, and is then unreliable."]}, "run_times": {"this_property": ["Our DFT code, r²SCAN single point with density of states (12 atoms, 363 k-points, 2,000-point k-mesh for the density of states, spin-polarised): 42 s on 16 vCPUs (Intel Xeon)."]}}